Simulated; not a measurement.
{"formula": "Cu5Si2Te7", "space_group": "C2", "property": "electric field gradients and quadrupole couplings", "method": {"name": "r²SCAN+rVV10", "program": "dft", "known_error": "In our tests on 74 crystals, 83 quadrupole couplings of various elements lay typically 10% from the measured ones, and within 25% four times in five, though small ones can be far off."}, "notes": ["The gradients are for atoms at rest. Vzz is the tensor's principal value of largest size. A coupling is the size of eQVzz/h, for the isotope's tabulated quadrupole moment Q (Stone, IAEA, INDC(NDS)-0833, 2021). A site's number counts its element's sites in the structure's order.", "Spin–orbit coupling is left out, which can move the gradients at and beside Te. In our tests it moved some heavy elements' by next to nothing, and Bi's in Bi₂Se₃ by over half.", "At Si, Te1, Te2, Te3 and Te4, a coarser mesh of k-points may change the gradient by up to a quarter, or by 0.04 × 10²¹ V/m² where it is small."], "caution": "Some of these results are doubtful; see the notes after them.", "structure": {"cell": {"a": 13.096, "b": 5.914, "c": 9.269, "beta": 98.3}, "sites": [["Cu", "2a", 0, 0, 0], ["Cu", "4c", 0.1429, 0.0124, 0.4323], ["Cu", "4c", 0.2126, 0.505, 0.1421], ["Si", "4c", 0.0724, 0.4945, 0.7189], ["Te", "2b", 0, 0.7571, 0.5], ["Te", "4c", 0.0728, 0.2505, 0.2138], ["Te", "4c", 0.1442, 0.7553, 0.9275], ["Te", "4c", 0.2179, 0.2586, 0.6449]], "relaxed_in": "r²SCAN+rVV10", "starting_structure": "a guess, made by putting other elements into another crystal's structure, and relaxing or resizing it with learned potentials"}, "values": {"sites": {"Cu1": {"Vzz_1e21_V_per_m2": 1.57, "asymmetry": 0.05, "Vzz_axis": "at 54° to its shortest bond (to Te)", "isotope": "63Cu", "quadrupole_coupling_size_MHz": 8.35, "highest_NQR_line_MHz": 4.18}, "Cu2": {"Vzz_1e21_V_per_m2": 0.77, "asymmetry": 0.1, "Vzz_axis": "towards a neighbouring Te", "isotope": "63Cu", "quadrupole_coupling_size_MHz": 4.11, "highest_NQR_line_MHz": 2.06}, "Cu3": {"Vzz_1e21_V_per_m2": -0.87, "asymmetry": 0.16, "Vzz_axis": "at 54° to its shortest bond (to Te)", "isotope": "63Cu", "quadrupole_coupling_size_MHz": 4.61, "highest_NQR_line_MHz": 2.32}, "Si": {"Vzz_1e21_V_per_m2": 1.83, "asymmetry": 0.1}, "Te1": {"Vzz_1e21_V_per_m2": -40.5, "asymmetry": 0.63}, "Te2": {"Vzz_1e21_V_per_m2": 41.5, "asymmetry": 0.03}, "Te3": {"Vzz_1e21_V_per_m2": 42.4, "asymmetry": 0.06}, "Te4": {"Vzz_1e21_V_per_m2": 41.2, "asymmetry": 0.11}}}, "ground_state": {"method": "r²SCAN+rVV10", "program": "dft", "energy_above_hull_meV_per_atom": 2, "magnetic_order": "none"}, "notes_on_the_results": {"notes": ["At Cu2, a coarser mesh of k-points changes the gradient by 8%.", "By Löwdin's projections, Cu1's d orbitals hold 9.80 electrons, and dxy + dx²−y² − (dxz + dyz)/2 − dz² is +0.01, with z along the axis of Vzz; Cu2's d orbitals hold 9.81 electrons, and dxy + dx²−y² − (dxz + dyz)/2 − dz² is −0.01, with z along the axis of Vzz; Cu3's d orbitals hold 9.80 electrons, and dxy + dx²−y² − (dxz + dyz)/2 − dz² is −0.01, with z along the axis of Vzz. These counts move charge from anions to cations, so they compare only between sites with like neighbours, and to about 0.03 electron. A positive imbalance makes Vzz more positive, but uneven p orbitals, which aren't counted, often outweigh it."]}, "run_times": {"this_property": ["r²SCAN+rVV10 single point with electric field gradients, 2 runs (14 atoms): 49 s (576 k-points) and 69 s (288 k-points) on 16 vCPUs.", "r²SCAN+rVV10 single point (14 atoms, 288 k-points): 2.0 min on 16 vCPUs (Intel Xeon).", "Together these used 64 vCPU-minutes."]}}